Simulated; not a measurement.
{"formula": "Tl2UCl6", "space_group": "C2/m", "property": "refractive index and optical absorption", "method": {"name": "r²SCAN+U by independent particles, moved to HSE06's gap, without excitons, local fields, phonons or spin–orbit coupling", "program": "dft", "known_error": "We have no test on magnets, and in our tests on 54 other crystals with direct gaps over 1.2 eV, it missed the refractive index measured below the gap by 3% on average."}, "notes": ["In a magnet one shift for all transitions is crude, and those within an ion's own shell, which colour many such crystals, are missing. With Tl and uranium, spin–orbit coupling could lower the edge by anything from almost nothing to about 1.2 eV, and no value from this spectrum is corrected for that. If p, d or f levels of Tl and uranium form a band edge, spin–orbit coupling mixes them, which can brighten a weak or forbidden transition, though not one that parity forbids, and can shrink the spread between polarisations. r²SCAN+U misplaces the f levels of uranium, so the transitions from or to them are unreliable.", "Spin–orbit coupling, which is left out, splits a partly filled f shell, and may change the gap and this spectrum markedly.", "The onsets share the error of HSE06's gap. We have no test on such magnets, and in our tests on four magnetic dioxides of actinides HSE06 missed the measured gap by 0.3 eV on average.", "The remaining notes are on the crystal's structure and ground state.", "The ground state's moments on uranium are the spins alone, without the orbital moments that spin–orbit coupling brings. The real moments on uranium, and their order, may be quite different, or they may vanish.", "In our tests on UO₂, CeO₂ and CeF₃, the gap in r²SCAN+U was about 1 to 3 eV too narrow (against the measured gaps in Chen and Kaltsoyannis, J. Phys. Chem. C 126, 11426, 2022; Lukens et al., Chemical Science, 2023; and Itoh et al., Journal of Luminescence, 2009).", "With spin–orbit coupling a gap in r²SCAN+U is usually too narrow, so it needn't be nearer the real one than the gap without.", "r²SCAN+U can choose the wrong magnetic order, or give one to a crystal that really has none."], "caution": "Some of these results are doubtful; see the notes after them.", "values": {"refractive_index_at_long_wavelengths": 1.85, "electronic_permittivity": 3.44, "refractive_index_at_589_nm": 1.89, "refractive_index_at_589_nm_by_polarisation": {"at 32° from c": 1.87, "along b": 1.89, "at 37° from a": 1.92}, "birefringence_at_long_wavelengths": 0.048, "birefringence_at_589_nm": 0.054, "abbe_number": 30, "onset_of_direct_absorption_at_1_per_μm_eV": 4.67, "onset_above_band_gap_eV": 1.48, "onset_of_direct_absorption_at_10_per_μm_eV": 5.16, "direct_absorption_at_589_nm_per_μm": 0, "efficiency_of_an_ideal_solar_cell_0.5_μm_thick_by_direct_absorption_percent": 0.4}, "structure": {"cell": {"a": 12.377, "b": 7.271, "c": 6.341, "beta": 95.2}, "sites": [["Tl", "4i", 0.3219, 0, 0.7381], ["U", "2a", 0, 0, 0], ["Cl", "4i", 0.1426, 0, 0.3298], ["Cl", "8j", 0.1144, 0.2556, 0.8254]], "relaxed_in": "r²SCAN+U (U = 1 eV on uranium)", "starting_structure": "a calculated one from the Open Quantum Materials Database"}, "ground_state": {"method": "r²SCAN+U", "program": "dft", "energy_above_hull_meV_per_atom": 10, "magnetic_order": "ferromagnetic", "kind_of_order_is_decided_in_this_method": false}, "notes_on_the_results": {"notes": ["Every transition is moved up by 1.33 eV, which makes the least direct gap 3.22 eV, as in HSE06. The band gap in HSE06 is 3.19 eV, and without phonons nothing is absorbed between the two.", "The transition across r²SCAN+U's least direct gap, at Γ, is forbidden or nearly so: its Kane energy 2|p|²/m is under 0.01 eV. No transition at that point up to 3.0 eV higher has a mean Kane energy of 1 eV.", "Direct absorption that is under 1 per μm, but can still matter in a thick piece, begins at the least direct gap of 3.22 eV.", "Some polarisation reaches 1 per μm at 3.30 eV, but from 3.38 to 4.65 eV none does, and only at 4.72 eV do they all. The first polarisation lies along b and the last along b, 0° apart. In between, the strongest absorption falls back to 0.00 per μm, at 4.20 eV.", "Up to 10 eV, the mean ε₂, smoothed by 0.1 eV, has a peak of 7.9 at 8.0 eV.", "Sunlight (AM1.5G) offers 1.1 mA/cm² above the band gap of 3.19 eV, of which a film 500 nm thick on a mirror, with no reflection at its front, absorbs 0.2. With only the radiative loss of a perfect absorber with that gap, a film's efficiency would be 0.4%.", "A weaker band lies below the main absorption, and the onset at 1 per μm may be either's.", "The remaining notes are on the crystal's structure and ground state.", "The crystal's relaxation moved far from the starting structure.", "Started from a learned potential's guess instead, DFT relaxes the crystal into another form, with space group C2/m and 31.62 Å³ per atom, which is 3 meV per atom lower.", "The crystal lies 10 meV per atom above another structure of this formula, one from Alexandria in space group P2_1/c.", "The magnetic order is undecided, since the lowest states are too close to rank with confidence."]}, "run_times": {"this_property": ["HSE06 single point with band energies, 2 runs (9 atoms, 36 k-points, bands at 6 k-points, spin-polarised): 5.4 to 14 min each on 16 vCPUs (Intel Xeon).", "PBEsol+U single point, 2 runs (9 atoms, 8 k-points, spin-polarised): 9 to 81 s each on 4 vCPUs (Intel Xeon).", "PBEsol+U search for the lowest filling of the orbitals (9 atoms, 8 k-points, spin-polarised, light settings): 2.0 min on 4 vCPUs (Intel Xeon).", "r²SCAN+U single point with independent-particle optics, 2 runs (9 atoms, 144 k-points, spin-polarised): 42 s (1 k-point for the optics, 30 empty bands) and 7.4 min (62 empty bands, k·p interpolation between the k-points) on 16 vCPUs (Intel Xeon).", "Together these used 7.6 vCPU-hours."]}}